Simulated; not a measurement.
{"material": "amorphous B₀.₉P₀.₁O₁.₆ on 4H-SiC", "family": "amorphous insulators on GaN and silicon carbide", "design": {"channel": "4H-SiC", "host": "B", "guest": "P", "share": 0.1, "nitrogen": 0}, "what": "one periodic stack of amorphous B₀.₉P₀.₁O₁.₆ and 4H-SiC(0001), with two interfaces", "formula": "B41C120H24O86P5Si120", "method": "Quenched from the melt with the learned potential PET-MAD, and partly relaxed in r²SCAN with the channel's inner planes held. The barriers use this stack's line-up, HSE06 edges for the channel, and dielectric-dependent PBE0 edges for the vibrating glass. The channel is two mirrored halves, whose backs are capped with hydrogen and face each other across a gap.", "check_against_measurements": {"summary": "Barriers for holes were compared with 18 photoemission values from three groups, mostly of simple oxides on GaN. A change of insulator within one group's values was 0.63 eV off, against 1.03 eV for predicting no change, but among the metal oxides alone it was hardly better than predicting no change. Barriers for electrons failed the same check (1.6 eV off, no better than no change), and oxynitrides, the interface's own dipole and the other properties are unchecked.", "properties": {"barrier for holes": {"bar": "missed, with an error in a change of 0.63 eV, where 0.5 was allowed and predicting no change gives 1.03", "least_change_taken_as_resolved": "0.65 eV"}}, "failed": {"barrier for electrons": "an error in a change of 1.63 eV, against a bar of 0.50 and 1.60 for predicting no change"}}, "known_limit": "Against 12 measured cases on GaN and SiC, ten of this method's conduction edges were within about 0.8 eV, as often high as low. MgO's was about 3 eV too low, and that of an oxide of Al and Ti 1.5 eV too high. So a change in the barrier for electrons between insulators was no better than predicting none.", "caveats": ["By our own rule, a cell is partly crystallised if its cations' strongest Bragg peak is over half a perfect crystal's. Glassy ones have 0.15 to 0.4 of it, and some lie between.", "The hybrid's gaps of these glasses can miss those of real films by about 2 eV either way. Silica's is 9.9 eV against a measured 8.9 (Afanas'ev and Stesmans, 2000), and MgO's barriers on GaN are 2.3 eV for holes and 0.1 for electrons, against a measured 1.2 and 2.8 (Supardan and colleagues, 2019)."], "quench_ps": 13.8, "partly_crystallised": false, "strongest_bragg_peak_of_the_cations": 0.236, "barriers_ev": {"electrons": 3.307, "holes": 4.067}, "r2scan_gap_at_one_k_point_ev": 2.906, "largest_force_left_ev_angstrom": 0.375, "structure_from_learned_potential": {"lattice_angstrom": [[9.228, 5.328, 0.0], [-9.228, 5.328, 0.0], [0.0, 0.0, 45.598]], "sites_fractional": [["Si", 0.9988, 0.4973, 0.6004], ["Si", 0.1694, 0.8309, 0.6003], ["Si", 0.0069, 0.0022, 0.6008], ["Si", 0.1732, 0.3363, 0.6003], ["Si", 0.3309, 0.6705, 0.6014], ["Si", 0.3291, 0.1612, 0.6], ["Si", 0.4953, 0.4979, 0.6002], ["Si", 0.6637, 0.8302, 0.6015], ["Si", 0.4919, 0.9922, 0.6024], ["Si", 0.6677, 0.3302, 0.6009], ["Si", 0.8338, 0.6641, 0.5992], ["Si", 0.8331, 0.1679, 0.6016], ["C", 0.1631, 0.6628, 0.5865], ["C", 0.3323, 0.9986, 0.586], ["C", 0.1676, 0.1681, 0.586], ["C", 0.334, 0.5044, 0.5865], ["C", 0.5004, 0.8321, 0.587], ["C", 0.4994, 0.3308, 0.5886], ["C", 0.6657, 0.6643, 0.5877], ["C", 0.8345, 0.9993, 0.5896], ["C", 0.6628, 0.1611, 0.5878], ["C", 0.8323, 0.4978, 0.5863], ["C", 0.0007, 0.8322, 0.5875], ["C", 0.0021, 0.3316, 0.5873], ["Si", 0.1659, 0.6656, 0.5456], ["Si", 0.3335, 0.9998, 0.5455], ["Si", 0.1666, 0.1669, 0.5453], ["Si", 0.3332, 0.5014, 0.5456], ["Si", 0.5001, 0.8332, 0.546], ["Si", 0.5, 0.3325, 0.5461], ["Si", 0.666, 0.6662, 0.5458], ["Si", 0.8334, 0.0004, 0.5465], ["Si", 0.6653, 0.165, 0.5462], ["Si", 0.8333, 0.4996, 0.5453], ["Si", 0.0006, 0.8332, 0.5458], ["Si", 0.0006, 0.3331, 0.5459], ["C", 0.1667, 0.5, 0.5321], ["C", 0.3333, 0.8333, 0.5321], ["C", 0.1667, 1.0, 0.5321], ["C", 0.3333, 0.3333, 0.5321], ["C", 0.5, 0.6667, 0.5321], ["C", 0.5, 0.1667, 0.5321], ["C", 0.6667, 0.5, 0.5321], ["C", 0.8333, 0.8333, 0.5321], ["C", 0.6667, 1.0, 0.5321], ["C", 0.8333, 0.3333, 0.5321], ["C", 0.0, 0.6667, 0.5321], ["C", 0.0, 0.1667, 0.5321], ["Si", 0.1667, 0.5, 0.4906], ["Si", 0.3333, 0.8333, 0.4906], ["Si", 0.1667, 1.0, 0.4906], ["Si", 0.3333, 0.3333, 0.4906], ["Si", 0.5, 0.6667, 0.4906], ["Si", 0.5, 0.1667, 0.4906], ["Si", 0.6667, 0.5, 0.4906], ["Si", 0.8333, 0.8333, 0.4906], ["Si", 0.6667, 1.0, 0.4906], ["Si", 0.8333, 0.3333, 0.4906], ["Si", 0.0, 0.6667, 0.4906], ["Si", 0.0, 0.1667, 0.4906], ["C", 0.1667, 0.6667, 0.4767], ["C", 0.3333, 0.0, 0.4767], ["C", 0.1667, 0.1667, 0.4767], ["C", 0.3333, 0.5, 0.4767], ["C", 0.5, 0.8333, 0.4767], ["C", 0.5, 0.3333, 0.4767], ["C", 0.6667, 0.6667, 0.4767], ["C", 0.8333, 0.0, 0.4767], ["C", 0.6667, 0.1667, 0.4767], ["C", 0.8333, 0.5, 0.4767], ["C", 0.0, 0.8333, 0.4767], ["C", 0.0, 0.3333, 0.4767], ["Si", 0.1667, 0.6667, 0.4353], ["Si", 0.3333, 0.0, 0.4353], ["Si", 0.1667, 0.1667, 0.4353], ["Si", 0.3333, 0.5, 0.4353], ["Si", 0.5, 0.8333, 0.4353], ["Si", 0.5, 0.3333, 0.4353], ["Si", 0.6667, 0.6667, 0.4353], ["Si", 0.8333, 0.0, 0.4353], ["Si", 0.6667, 0.1667, 0.4353], ["Si", 0.8333, 0.5, 0.4353], ["Si", 0.0, 0.8333, 0.4353], ["Si", 0.0, 0.3333, 0.4353], ["C", 1.0, 0.5, 0.4217], ["C", 0.1667, 0.8333, 0.4217], ["C", 0.0, 0.0, 0.4217], ["C", 0.1667, 0.3333, 0.4217], ["C", 0.3333, 0.6667, 0.4217], ["C", 0.3333, 0.1667, 0.4217], ["C", 0.5, 0.5, 0.4217], ["C", 0.6667, 0.8333, 0.4217], ["C", 0.5, 1.0, 0.4217], ["C", 0.6667, 0.3333, 0.4217], ["C", 0.8333, 0.6667, 0.4217], ["C", 0.8333, 0.1667, 0.4217], ["Si", 1.0, 0.5, 0.3801], ["Si", 0.1667, 0.8333, 0.3801], ["Si", 0.0, 0.0, 0.3801], ["Si", 0.1667, 0.3333, 0.3801], ["Si", 0.3333, 0.6667, 0.3801], ["Si", 0.3333, 0.1667, 0.3801], ["Si", 0.5, 0.5, 0.3801], ["Si", 0.6667, 0.8333, 0.3801], ["Si", 0.5, 1.0, 0.3801], ["Si", 0.6667, 0.3333, 0.3801], ["Si", 0.8333, 0.6667, 0.3801], ["Si", 0.8333, 0.1667, 0.3801], ["C", 0.1667, 0.6667, 0.3663], ["C", 0.3333, 0.0, 0.3663], ["C", 0.1667, 0.1667, 0.3663], ["C", 0.3333, 0.5, 0.3663], ["C", 0.5, 0.8333, 0.3663], ["C", 0.5, 0.3333, 0.3663], ["C", 0.6667, 0.6667, 0.3663], ["C", 0.8333, 0.0, 0.3663], ["C", 0.6667, 0.1667, 0.3663], ["C", 0.8333, 0.5, 0.3663], ["C", 0.0, 0.8333, 0.3663], ["C", 0.0, 0.3333, 0.3663], ["H", 0.1667, 0.6667, 0.3428], ["H", 0.3333, 0.0, 0.3428], ["H", 0.1667, 0.1667, 0.3428], ["H", 0.3333, 0.5, 0.3428], ["H", 0.5, 0.8333, 0.3428], ["H", 0.5, 0.3333, 0.3428], ["H", 0.6667, 0.6667, 0.3428], ["H", 0.8333, 0.0, 0.3428], ["H", 0.6667, 0.1667, 0.3428], ["H", 0.8333, 0.5, 0.3428], ["H", 0.0, 0.8333, 0.3428], ["H", 0.0, 0.3333, 0.3428], ["Si", 0.0075, 0.5056, 0.9992], ["Si", 0.1561, 0.8363, 0.9982], ["Si", 0.0029, 0.0115, 0.9994], ["Si", 0.165, 0.3313, 0.0007], ["Si", 0.328, 0.6696, 0.9996], ["Si", 0.3364, 0.1687, 0.0001], ["Si", 0.4988, 0.5026, 0.0029], ["Si", 0.6665, 0.8345, 0.0014], ["Si", 0.4968, 0.0066, 0.9993], ["Si", 0.6588, 0.3303, 0.9997], ["Si", 0.8292, 0.667, 0.0035], ["Si", 0.8308, 0.1785, 0.9986], ["C", 0.1653, 0.6741, 0.0137], ["C", 0.3269, 0.9978, 0.0137], ["C", 0.1695, 0.1691, 0.0145], ["C", 0.3302, 0.5027, 0.0132], ["C", 0.4985, 0.8362, 0.0119], ["C", 0.4984, 0.3369, 0.0151], ["C", 0.6643, 0.6691, 0.0166], ["C", 0.8324, 0.0072, 0.0119], ["C", 0.6643, 0.1686, 0.0146], ["C", 0.8339, 0.499, 0.0122], ["C", 0.9949, 0.839, 0.0136], ["C", 0.001, 0.337, 0.0137], ["Si", 0.1666, 0.6686, 0.055], ["Si", 0.3317, 0.999, 0.0548], ["Si", 0.1675, 0.1668, 0.0554], ["Si", 0.3323, 0.5002, 0.0552], ["Si", 0.4995, 0.8341, 0.0546], ["Si", 0.4996, 0.3335, 0.0558], ["Si", 0.6663, 0.6671, 0.0567], ["Si", 0.8334, 0.0018, 0.0546], ["Si", 0.6664, 0.167, 0.0552], ["Si", 0.8335, 0.4988, 0.0548], ["Si", 0.0, 0.8353, 0.0552], ["Si", 0.9998, 0.3339, 0.055], ["C", 0.1667, 0.5, 0.0689], ["C", 0.3333, 0.8333, 0.0689], ["C", 0.1667, 1.0, 0.0689], ["C", 0.3333, 0.3333, 0.0689], ["C", 0.5, 0.6667, 0.0689], ["C", 0.5, 0.1667, 0.0689], ["C", 0.6667, 0.5, 0.0689], ["C", 0.8333, 0.8333, 0.0689], ["C", 0.6667, 1.0, 0.0689], ["C", 0.8333, 0.3333, 0.0689], ["C", 0.0, 0.6667, 0.0689], ["C", 0.0, 0.1667, 0.0689], ["Si", 0.1667, 0.5, 0.1104], ["Si", 0.3333, 0.8333, 0.1104], ["Si", 0.1667, 1.0, 0.1104], ["Si", 0.3333, 0.3333, 0.1104], ["Si", 0.5, 0.6667, 0.1104], ["Si", 0.5, 0.1667, 0.1104], ["Si", 0.6667, 0.5, 0.1104], ["Si", 0.8333, 0.8333, 0.1104], ["Si", 0.6667, 1.0, 0.1104], ["Si", 0.8333, 0.3333, 0.1104], ["Si", 0.0, 0.6667, 0.1104], ["Si", 0.0, 0.1667, 0.1104], ["C", 0.1667, 0.6667, 0.1243], ["C", 0.3333, 0.0, 0.1243], ["C", 0.1667, 0.1667, 0.1243], ["C", 0.3333, 0.5, 0.1243], ["C", 0.5, 0.8333, 0.1243], ["C", 0.5, 0.3333, 0.1243], ["C", 0.6667, 0.6667, 0.1243], ["C", 0.8333, 0.0, 0.1243], ["C", 0.6667, 0.1667, 0.1243], ["C", 0.8333, 0.5, 0.1243], ["C", 0.0, 0.8333, 0.1243], ["C", 0.0, 0.3333, 0.1243], ["Si", 0.1667, 0.6667, 0.1657], ["Si", 0.3333, 0.0, 0.1657], ["Si", 0.1667, 0.1667, 0.1657], ["Si", 0.3333, 0.5, 0.1657], ["Si", 0.5, 0.8333, 0.1657], ["Si", 0.5, 0.3333, 0.1657], ["Si", 0.6667, 0.6667, 0.1657], ["Si", 0.8333, 0.0, 0.1657], ["Si", 0.6667, 0.1667, 0.1657], ["Si", 0.8333, 0.5, 0.1657], ["Si", 0.0, 0.8333, 0.1657], ["Si", 0.0, 0.3333, 0.1657], ["C", 1.0, 0.5, 0.1793], ["C", 0.1667, 0.8333, 0.1793], ["C", 0.0, 0.0, 0.1793], ["C", 0.1667, 0.3333, 0.1793], ["C", 0.3333, 0.6667, 0.1793], ["C", 0.3333, 0.1667, 0.1793], ["C", 0.5, 0.5, 0.1793], ["C", 0.6667, 0.8333, 0.1793], ["C", 0.5, 1.0, 0.1793], ["C", 0.6667, 0.3333, 0.1793], ["C", 0.8333, 0.6667, 0.1793], ["C", 0.8333, 0.1667, 0.1793], ["Si", 1.0, 0.5, 0.2209], ["Si", 0.1667, 0.8333, 0.2209], ["Si", 0.0, 0.0, 0.2209], ["Si", 0.1667, 0.3333, 0.2209], ["Si", 0.3333, 0.6667, 0.2209], ["Si", 0.3333, 0.1667, 0.2209], ["Si", 0.5, 0.5, 0.2209], ["Si", 0.6667, 0.8333, 0.2209], ["Si", 0.5, 1.0, 0.2209], ["Si", 0.6667, 0.3333, 0.2209], ["Si", 0.8333, 0.6667, 0.2209], ["Si", 0.8333, 0.1667, 0.2209], ["C", 0.1667, 0.6667, 0.2347], ["C", 0.3333, 0.0, 0.2347], ["C", 0.1667, 0.1667, 0.2347], ["C", 0.3333, 0.5, 0.2347], ["C", 0.5, 0.8333, 0.2347], ["C", 0.5, 0.3333, 0.2347], ["C", 0.6667, 0.6667, 0.2347], ["C", 0.8333, 0.0, 0.2347], ["C", 0.6667, 0.1667, 0.2347], ["C", 0.8333, 0.5, 0.2347], ["C", 0.0, 0.8333, 0.2347], ["C", 0.0, 0.3333, 0.2347], ["H", 0.1667, 0.6667, 0.2582], ["H", 0.3333, 0.0, 0.2582], ["H", 0.1667, 0.1667, 0.2582], ["H", 0.3333, 0.5, 0.2582], ["H", 0.5, 0.8333, 0.2582], ["H", 0.5, 0.3333, 0.2582], ["H", 0.6667, 0.6667, 0.2582], ["H", 0.8333, 0.0, 0.2582], ["H", 0.6667, 0.1667, 0.2582], ["H", 0.8333, 0.5, 0.2582], ["H", 0.0, 0.8333, 0.2582], ["H", 0.0, 0.3333, 0.2582], ["O", 0.32, 0.3209, 0.8881], ["O", 0.9319, 0.4925, 0.7203], ["O", 0.6149, 0.9633, 0.8119], ["O", 0.3032, 0.8274, 0.679], ["B", 0.717, 0.1836, 0.7731], ["O", 0.6648, 0.8209, 0.6373], ["B", 0.3361, 0.1598, 0.7457], ["O", 0.2892, 0.6215, 0.7035], ["O", 0.6776, 0.7827, 0.7997], ["O", 0.379, 0.7334, 0.8897], ["B", 0.8843, 0.6781, 0.7575], ["O", 0.8583, 0.4767, 0.8275], ["P", 0.838, 0.6799, 0.6687], ["O", 0.8329, 0.6572, 0.6358], ["P", 0.216, 0.9402, 0.8862], ["O", 0.0464, 0.5246, 0.9639], ["O", 0.3209, 0.693, 0.6364], ["O", 0.7889, 0.0974, 0.8644], ["B", 0.1752, 0.6087, 0.9495], ["B", 0.848, 0.0604, 0.7508], ["O", 0.0249, 0.124, 0.8585], ["O", 0.1933, 0.9487, 0.9192], ["O", 0.2079, 0.35, 0.6358], ["O", 0.2073, 0.1251, 0.827], ["O", 0.1109, 0.8207, 0.9628], ["O", 0.5112, 0.5622, 0.879], ["O", 0.8146, 0.554, 0.9003], ["O", 0.6948, 0.3204, 0.88], ["B", 0.1056, 0.1799, 0.9497], ["O", 0.7697, 0.9149, 0.7561], ["B", 0.7678, 0.8175, 0.776], ["O", 0.5923, 0.7932, 0.8617], ["B", 0.8344, 0.3351, 0.6393], ["O", 0.3736, 0.052, 0.8796], ["O", 0.4332, 0.4886, 0.7727], ["B", 0.2223, 0.5608, 0.8243], ["O", 0.81, 0.6242, 0.7312], ["O", 0.8418, 0.9878, 0.8253], ["O", 0.1632, 0.7268, 0.7226], ["O", 0.8387, 0.2142, 0.9638], ["O", 0.7321, 0.7292, 0.678], ["B", 0.0685, 0.8439, 0.9351], ["O", 0.5731, 0.1312, 0.7686], ["O", 0.7904, 0.1466, 0.7538], ["O", 0.4959, 0.0353, 0.9646], ["O", 0.111, 0.5864, 0.8206], ["O", 0.7041, 0.3338, 0.6364], ["B", 0.8441, 0.5461, 0.7131], ["O", 0.5127, 0.3614, 0.8582], ["B", 0.8126, 0.6832, 0.9041], ["B", 0.4714, 0.9113, 0.817], ["B", 0.4342, 0.0383, 0.7757], ["O", 0.4561, 0.9585, 0.637], ["O", 0.1257, 0.5082, 0.7559], ["B", 0.1222, 0.4395, 0.8696], ["O", 0.1908, 0.8304, 0.6352], ["O", 0.4639, 0.2965, 0.7458], ["B", 0.9896, 0.5071, 0.8373], ["O", 0.1316, 0.1863, 0.9208], ["B", 0.1753, 0.062, 0.6495], ["O", 0.4074, 0.2696, 0.7983], ["B", 0.3387, 0.4319, 0.65], ["B", 0.3235, 0.4725, 0.7914], ["B", 0.8827, 0.0694, 0.8501], ["B", 0.7262, 0.0949, 0.8904], ["B", 0.4928, 0.0919, 0.9], ["O", 0.6289, 0.2677, 0.8303], ["O", 0.3277, 0.0413, 0.7586], ["B", 0.6313, 0.6954, 0.8733], ["O", 0.3399, 0.4629, 0.6787], ["B", 0.462, 0.7889, 0.8643], ["O", 0.7988, 0.6576, 0.9678], ["B", 0.8174, 0.239, 0.9348], ["B", 0.1971, 0.3006, 0.9015], ["B", 0.757, 0.3446, 0.8159], ["B", 0.3205, 0.8286, 0.6477], ["B", 0.0746, 0.0745, 0.7327], ["O", 0.9635, 0.4653, 0.6361], ["O", 0.6585, 0.467, 0.7812], ["O", 0.1592, 0.3097, 0.9649], ["O", 0.861, 0.7658, 0.7746], ["P", 0.6658, 0.6604, 0.9549], ["O", 0.307, 0.662, 0.9635], ["O", 0.99, 0.1261, 0.7423], ["O", 0.3051, 0.1469, 0.6358], ["O", 0.4725, 0.4912, 0.636], ["P", 0.0649, 0.5893, 0.7426], ["O", 0.1283, 0.3766, 0.8951], ["B", 0.1153, 0.0762, 0.8497], ["O", 0.9964, 0.6538, 0.7643], ["O", 0.2195, 0.1627, 0.7354], ["P", 0.5041, 0.3889, 0.7745], ["O", 0.4062, 0.831, 0.8418], ["O", 0.9901, 0.7902, 0.6789], ["O", 0.8018, 0.1331, 0.9158], ["O", 0.4964, 0.1681, 0.923], ["O", 0.799, 0.5348, 0.6837], ["O", 0.0158, 0.9405, 0.719], ["O", 0.0258, 0.046, 0.9637], ["O", 0.5779, 0.0382, 0.8905], ["B", 0.2765, 0.2439, 0.8095], ["O", 0.5228, 0.53, 0.9664], ["B", 0.2571, 0.7293, 0.7004], ["O", 0.1881, 0.7855, 0.88], ["B", 0.4507, 0.4184, 0.8759], ["O", 0.2343, 0.4963, 0.8498], ["O", 0.9437, 0.7884, 0.9205], ["O", 0.7962, 0.2887, 0.7931], ["O", 0.3206, 0.5884, 0.8022], ["O", 0.001, 0.4489, 0.8638], ["B", 0.7779, 0.4146, 0.9023], ["B", 0.6288, 0.7539, 0.6636], ["B", 0.6157, 0.3234, 0.8566], ["O", 0.6218, 0.3017, 0.9654], ["O", 0.1145, 0.9645, 0.8665], ["O", 0.1757, 0.0377, 0.6788], ["O", 0.2272, 0.3355, 0.8027], ["O", 0.1707, 0.6463, 0.921], ["O", 0.5121, 0.7209, 0.6796], ["O", 0.8243, 0.363, 0.9251], ["B", 0.2515, 0.7206, 0.8976], ["O", 0.0405, 0.0102, 0.6362], ["O", 0.3898, 0.9418, 0.7985], ["B", 0.4935, 0.1679, 0.9543], ["O", 0.8355, 0.2058, 0.6371], ["B", 0.3823, 0.6021, 0.6869], ["O", 0.3601, 0.1681, 0.9651], ["B", 0.7034, 0.906, 0.8144], ["B", 0.0635, 0.9263, 0.6926], ["O", 0.6692, 0.8021, 0.9651], ["O", 0.6757, 0.6514, 0.9229], ["O", 0.7731, 0.7392, 0.8784]]}, "structure_after_r2scan": {"lattice_angstrom": [[9.228, 5.328, 0.0], [-9.228, 5.328, 0.0], [0.0, 0.0, 45.598]], "sites_fractional": [["Si", 0.9994, 0.4976, 0.6004], ["Si", 0.1701, 0.831, 0.6003], ["Si", 0.0064, 0.0019, 0.6007], ["Si", 0.1731, 0.3362, 0.6002], ["Si", 0.3319, 0.6703, 0.6013], ["Si", 0.3287, 0.1608, 0.6004], ["Si", 0.4956, 0.4982, 0.6002], ["Si", 0.6659, 0.8318, 0.6009], ["Si", 0.4931, 0.9926, 0.6023], ["Si", 0.668, 0.3303, 0.601], ["Si", 0.8338, 0.6637, 0.5991], ["Si", 0.8337, 0.1678, 0.6013], ["C", 0.1637, 0.6629, 0.5865], ["C", 0.333, 0.9992, 0.5861], ["C", 0.1676, 0.1679, 0.5861], ["C", 0.3342, 0.5041, 0.5864], ["C", 0.5014, 0.8323, 0.587], ["C", 0.4994, 0.3308, 0.5889], ["C", 0.6662, 0.6644, 0.5877], ["C", 0.8356, 0.0002, 0.5891], ["C", 0.6632, 0.1614, 0.5877], ["C", 0.8326, 0.4982, 0.5863], ["C", 0.0007, 0.8319, 0.5876], ["C", 0.0028, 0.332, 0.5872], ["Si", 0.1658, 0.6654, 0.5456], ["Si", 0.3336, 0.0, 0.5456], ["Si", 0.1666, 0.1668, 0.5454], ["Si", 0.3333, 0.5014, 0.5456], ["Si", 0.5002, 0.8332, 0.546], ["Si", 0.5, 0.3323, 0.5462], ["Si", 0.6659, 0.666, 0.5458], ["Si", 0.8338, 0.0008, 0.5464], ["Si", 0.6651, 0.1648, 0.5462], ["Si", 0.8334, 0.4997, 0.5454], ["Si", 0.0006, 0.8331, 0.5458], ["Si", 0.0009, 0.3332, 0.5459], ["C", 0.1667, 0.5, 0.5321], ["C", 0.3333, 0.8333, 0.5321], ["C", 0.1667, 1.0, 0.5321], ["C", 0.3333, 0.3333, 0.5321], ["C", 0.5, 0.6667, 0.5321], ["C", 0.5, 0.1667, 0.5321], ["C", 0.6667, 0.5, 0.5321], ["C", 0.8333, 0.8333, 0.5321], ["C", 0.6667, 1.0, 0.5321], ["C", 0.8333, 0.3333, 0.5321], ["C", 0.0, 0.6667, 0.5321], ["C", 0.0, 0.1667, 0.5321], ["Si", 0.1667, 0.5, 0.4906], ["Si", 0.3333, 0.8333, 0.4906], ["Si", 0.1667, 1.0, 0.4906], ["Si", 0.3333, 0.3333, 0.4906], ["Si", 0.5, 0.6667, 0.4906], ["Si", 0.5, 0.1667, 0.4906], ["Si", 0.6667, 0.5, 0.4906], ["Si", 0.8333, 0.8333, 0.4906], ["Si", 0.6667, 1.0, 0.4906], ["Si", 0.8333, 0.3333, 0.4906], ["Si", 0.0, 0.6667, 0.4906], ["Si", 0.0, 0.1667, 0.4906], ["C", 0.1667, 0.6667, 0.4767], ["C", 0.3333, 0.0, 0.4767], ["C", 0.1667, 0.1667, 0.4767], ["C", 0.3333, 0.5, 0.4767], ["C", 0.5, 0.8333, 0.4767], ["C", 0.5, 0.3333, 0.4767], ["C", 0.6667, 0.6667, 0.4767], ["C", 0.8333, 0.0, 0.4767], ["C", 0.6667, 0.1667, 0.4767], ["C", 0.8333, 0.5, 0.4767], ["C", 0.0, 0.8333, 0.4767], ["C", 0.0, 0.3333, 0.4767], ["Si", 0.1667, 0.6667, 0.4353], ["Si", 0.3333, 0.0, 0.4353], ["Si", 0.1667, 0.1667, 0.4353], ["Si", 0.3333, 0.5, 0.4353], ["Si", 0.5, 0.8333, 0.4353], ["Si", 0.5, 0.3333, 0.4353], ["Si", 0.6667, 0.6667, 0.4353], ["Si", 0.8333, 0.0, 0.4353], ["Si", 0.6667, 0.1667, 0.4353], ["Si", 0.8333, 0.5, 0.4353], ["Si", 0.0, 0.8333, 0.4353], ["Si", 0.0, 0.3333, 0.4353], ["C", 1.0, 0.5, 0.4217], ["C", 0.1667, 0.8333, 0.4217], ["C", 0.0, 0.0, 0.4217], ["C", 0.1667, 0.3333, 0.4217], ["C", 0.3333, 0.6667, 0.4217], ["C", 0.3333, 0.1667, 0.4217], ["C", 0.5, 0.5, 0.4217], ["C", 0.6667, 0.8333, 0.4217], ["C", 0.5, 1.0, 0.4217], ["C", 0.6667, 0.3333, 0.4217], ["C", 0.8333, 0.6667, 0.4217], ["C", 0.8333, 0.1667, 0.4217], ["Si", 1.0, 0.5, 0.3801], ["Si", 0.1667, 0.8333, 0.3801], ["Si", 0.0, 0.0, 0.3801], ["Si", 0.1667, 0.3333, 0.3801], ["Si", 0.3333, 0.6667, 0.3801], ["Si", 0.3333, 0.1667, 0.3801], ["Si", 0.5, 0.5, 0.3801], ["Si", 0.6667, 0.8333, 0.3801], ["Si", 0.5, 1.0, 0.3801], ["Si", 0.6667, 0.3333, 0.3801], ["Si", 0.8333, 0.6667, 0.3801], ["Si", 0.8333, 0.1667, 0.3801], ["C", 0.1667, 0.6667, 0.3663], ["C", 0.3333, 0.0, 0.3663], ["C", 0.1667, 0.1667, 0.3663], ["C", 0.3333, 0.5, 0.3663], ["C", 0.5, 0.8333, 0.3663], ["C", 0.5, 0.3333, 0.3663], ["C", 0.6667, 0.6667, 0.3663], ["C", 0.8333, 0.0, 0.3663], ["C", 0.6667, 0.1667, 0.3663], ["C", 0.8333, 0.5, 0.3663], ["C", 0.0, 0.8333, 0.3663], ["C", 0.0, 0.3333, 0.3663], ["H", 0.1667, 0.6667, 0.3428], ["H", 0.3333, 0.0, 0.3428], ["H", 0.1667, 0.1667, 0.3428], ["H", 0.3333, 0.5, 0.3428], ["H", 0.5, 0.8333, 0.3428], ["H", 0.5, 0.3333, 0.3428], ["H", 0.6667, 0.6667, 0.3428], ["H", 0.8333, 0.0, 0.3428], ["H", 0.6667, 0.1667, 0.3428], ["H", 0.8333, 0.5, 0.3428], ["H", 0.0, 0.8333, 0.3428], ["H", 0.0, 0.3333, 0.3428], ["Si", 0.0081, 0.502, 0.9997], ["Si", 0.1585, 0.8322, 0.9989], ["Si", 0.0043, 0.0078, 0.9999], ["Si", 0.1659, 0.328, 0.0002], ["Si", 0.3296, 0.6672, 1.0], ["Si", 0.3395, 0.1661, 0.9989], ["Si", 0.5021, 0.5024, 0.0018], ["Si", 0.667, 0.8342, 0.0023], ["Si", 0.4989, 0.0034, 0.9997], ["Si", 0.6617, 0.3282, 0.9993], ["Si", 0.8316, 0.6677, 0.0031], ["Si", 0.8321, 0.1715, 0.0002], ["C", 0.1666, 0.6709, 0.0142], ["C", 0.3288, 0.9961, 0.0135], ["C", 0.1722, 0.1672, 0.0142], ["C", 0.3322, 0.5, 0.0127], ["C", 0.4988, 0.8341, 0.0126], ["C", 0.5005, 0.336, 0.0141], ["C", 0.6655, 0.6676, 0.0164], ["C", 0.8343, 0.0034, 0.013], ["C", 0.6661, 0.1667, 0.0148], ["C", 0.835, 0.4985, 0.0117], ["C", 0.9977, 0.8371, 0.0139], ["C", 0.0021, 0.3338, 0.0139], ["Si", 0.1668, 0.6681, 0.0552], ["Si", 0.3318, 0.9988, 0.0548], ["Si", 0.1683, 0.1666, 0.0552], ["Si", 0.3327, 0.4994, 0.0549], ["Si", 0.4992, 0.8337, 0.0549], ["Si", 0.4996, 0.3334, 0.0552], ["Si", 0.6662, 0.6665, 0.0566], ["Si", 0.8337, 0.0008, 0.055], ["Si", 0.6665, 0.1667, 0.0553], ["Si", 0.8335, 0.4987, 0.0546], ["Si", 0.0003, 0.8349, 0.0553], ["Si", 0.0003, 0.3335, 0.0551], ["C", 0.1667, 0.5, 0.0689], ["C", 0.3333, 0.8333, 0.0689], ["C", 0.1667, 1.0, 0.0689], ["C", 0.3333, 0.3333, 0.0689], ["C", 0.5, 0.6667, 0.0689], ["C", 0.5, 0.1667, 0.0689], ["C", 0.6667, 0.5, 0.0689], ["C", 0.8333, 0.8333, 0.0689], ["C", 0.6667, 1.0, 0.0689], ["C", 0.8333, 0.3333, 0.0689], ["C", 0.0, 0.6667, 0.0689], ["C", 0.0, 0.1667, 0.0689], ["Si", 0.1667, 0.5, 0.1104], ["Si", 0.3333, 0.8333, 0.1104], ["Si", 0.1667, 1.0, 0.1104], ["Si", 0.3333, 0.3333, 0.1104], ["Si", 0.5, 0.6667, 0.1104], ["Si", 0.5, 0.1667, 0.1104], ["Si", 0.6667, 0.5, 0.1104], ["Si", 0.8333, 0.8333, 0.1104], ["Si", 0.6667, 1.0, 0.1104], ["Si", 0.8333, 0.3333, 0.1104], ["Si", 0.0, 0.6667, 0.1104], ["Si", 0.0, 0.1667, 0.1104], ["C", 0.1667, 0.6667, 0.1243], ["C", 0.3333, 0.0, 0.1243], ["C", 0.1667, 0.1667, 0.1243], ["C", 0.3333, 0.5, 0.1243], ["C", 0.5, 0.8333, 0.1243], ["C", 0.5, 0.3333, 0.1243], ["C", 0.6667, 0.6667, 0.1243], ["C", 0.8333, 0.0, 0.1243], ["C", 0.6667, 0.1667, 0.1243], ["C", 0.8333, 0.5, 0.1243], ["C", 0.0, 0.8333, 0.1243], ["C", 0.0, 0.3333, 0.1243], ["Si", 0.1667, 0.6667, 0.1657], ["Si", 0.3333, 0.0, 0.1657], ["Si", 0.1667, 0.1667, 0.1657], ["Si", 0.3333, 0.5, 0.1657], ["Si", 0.5, 0.8333, 0.1657], ["Si", 0.5, 0.3333, 0.1657], ["Si", 0.6667, 0.6667, 0.1657], ["Si", 0.8333, 0.0, 0.1657], ["Si", 0.6667, 0.1667, 0.1657], ["Si", 0.8333, 0.5, 0.1657], ["Si", 0.0, 0.8333, 0.1657], ["Si", 0.0, 0.3333, 0.1657], ["C", 1.0, 0.5, 0.1793], ["C", 0.1667, 0.8333, 0.1793], ["C", 0.0, 0.0, 0.1793], ["C", 0.1667, 0.3333, 0.1793], ["C", 0.3333, 0.6667, 0.1793], ["C", 0.3333, 0.1667, 0.1793], ["C", 0.5, 0.5, 0.1793], ["C", 0.6667, 0.8333, 0.1793], ["C", 0.5, 1.0, 0.1793], ["C", 0.6667, 0.3333, 0.1793], ["C", 0.8333, 0.6667, 0.1793], ["C", 0.8333, 0.1667, 0.1793], ["Si", 1.0, 0.5, 0.2209], ["Si", 0.1667, 0.8333, 0.2209], ["Si", 0.0, 0.0, 0.2209], ["Si", 0.1667, 0.3333, 0.2209], ["Si", 0.3333, 0.6667, 0.2209], ["Si", 0.3333, 0.1667, 0.2209], ["Si", 0.5, 0.5, 0.2209], ["Si", 0.6667, 0.8333, 0.2209], ["Si", 0.5, 1.0, 0.2209], ["Si", 0.6667, 0.3333, 0.2209], ["Si", 0.8333, 0.6667, 0.2209], ["Si", 0.8333, 0.1667, 0.2209], ["C", 0.1667, 0.6667, 0.2347], ["C", 0.3333, 0.0, 0.2347], ["C", 0.1667, 0.1667, 0.2347], ["C", 0.3333, 0.5, 0.2347], ["C", 0.5, 0.8333, 0.2347], ["C", 0.5, 0.3333, 0.2347], ["C", 0.6667, 0.6667, 0.2347], ["C", 0.8333, 0.0, 0.2347], ["C", 0.6667, 0.1667, 0.2347], ["C", 0.8333, 0.5, 0.2347], ["C", 0.0, 0.8333, 0.2347], ["C", 0.0, 0.3333, 0.2347], ["H", 0.1667, 0.6667, 0.2582], ["H", 0.3333, 0.0, 0.2582], ["H", 0.1667, 0.1667, 0.2582], ["H", 0.3333, 0.5, 0.2582], ["H", 0.5, 0.8333, 0.2582], ["H", 0.5, 0.3333, 0.2582], ["H", 0.6667, 0.6667, 0.2582], ["H", 0.8333, 0.0, 0.2582], ["H", 0.6667, 0.1667, 0.2582], ["H", 0.8333, 0.5, 0.2582], ["H", 0.0, 0.8333, 0.2582], ["H", 0.0, 0.3333, 0.2582], ["O", 0.3379, 0.2713, 0.8885], ["O", 0.93, 0.4807, 0.7154], ["O", 0.6473, 0.9169, 0.8198], ["O", 0.3044, 0.8247, 0.6792], ["B", 0.7685, 0.1367, 0.7784], ["O", 0.6769, 0.8312, 0.6366], ["B", 0.3746, 0.1007, 0.7463], ["O", 0.3285, 0.6468, 0.7073], ["O", 0.6883, 0.7141, 0.8154], ["O", 0.3823, 0.6956, 0.8914], ["B", 0.8714, 0.6134, 0.7622], ["O", 0.9164, 0.4606, 0.8238], ["P", 0.8456, 0.6832, 0.6683], ["O", 0.8306, 0.6535, 0.6359], ["P", 0.2327, 0.9172, 0.8869], ["O", 0.0488, 0.5145, 0.9646], ["O", 0.3234, 0.6927, 0.6365], ["O", 0.8443, 0.104, 0.8665], ["B", 0.1769, 0.5964, 0.9502], ["B", 0.8828, 0.9879, 0.7661], ["O", 0.0723, 0.124, 0.8529], ["O", 0.212, 0.9258, 0.9199], ["O", 0.2085, 0.352, 0.6358], ["O", 0.2579, 0.0927, 0.8285], ["O", 0.1122, 0.8071, 0.9636], ["O", 0.5206, 0.5167, 0.8828], ["O", 0.7958, 0.5263, 0.9162], ["O", 0.7597, 0.3502, 0.8797], ["B", 0.1107, 0.1703, 0.95], ["O", 0.7786, 0.8499, 0.7722], ["B", 0.7683, 0.7423, 0.7903], ["O", 0.6038, 0.7509, 0.866], ["B", 0.8351, 0.3339, 0.6394], ["O", 0.3904, 0.0234, 0.8798], ["O", 0.5049, 0.4469, 0.7736], ["B", 0.2748, 0.5247, 0.8187], ["O", 0.8025, 0.5931, 0.735], ["O", 0.8595, 0.9264, 0.8378], ["O", 0.1602, 0.7083, 0.7217], ["O", 0.8397, 0.1863, 0.9652], ["O", 0.7614, 0.7582, 0.6774], ["B", 0.0812, 0.8276, 0.9351], ["O", 0.6273, 0.0878, 0.7707], ["O", 0.8472, 0.0914, 0.7626], ["O", 0.5, 0.0278, 0.9648], ["O", 0.164, 0.5487, 0.8132], ["O", 0.7047, 0.3326, 0.6365], ["B", 0.8387, 0.5345, 0.7127], ["O", 0.5393, 0.3267, 0.8598], ["B", 0.8224, 0.6632, 0.9072], ["B", 0.5026, 0.8653, 0.8196], ["B", 0.4871, 0.9897, 0.775], ["O", 0.4576, 0.9583, 0.637], ["O", 0.1217, 0.4676, 0.747], ["B", 0.18, 0.4294, 0.8662], ["O", 0.1933, 0.8303, 0.6352], ["O", 0.4984, 0.2408, 0.7439], ["B", 0.0497, 0.4918, 0.8324], ["O", 0.144, 0.1712, 0.9214], ["B", 0.1719, 0.0606, 0.6497], ["O", 0.456, 0.2138, 0.797], ["B", 0.339, 0.4379, 0.6497], ["B", 0.3899, 0.4335, 0.7903], ["B", 0.9217, 0.0516, 0.8532], ["B", 0.7587, 0.0914, 0.8898], ["B", 0.5158, 0.082, 0.8986], ["O", 0.6814, 0.2656, 0.8319], ["O", 0.3837, 0.986, 0.7559], ["B", 0.641, 0.648, 0.8763], ["O", 0.3381, 0.4732, 0.6782], ["B", 0.4699, 0.7425, 0.8667], ["O", 0.8056, 0.6729, 0.9675], ["B", 0.8268, 0.2125, 0.9364], ["B", 0.2235, 0.2758, 0.9012], ["B", 0.8086, 0.3225, 0.8171], ["B", 0.3227, 0.8282, 0.6476], ["B", 0.1025, 0.0107, 0.7425], ["O", 0.9638, 0.4645, 0.6361], ["O", 0.7103, 0.392, 0.777], ["O", 0.1608, 0.3017, 0.9644], ["O", 0.8403, 0.671, 0.7852], ["P", 0.6724, 0.6746, 0.9545], ["O", 0.3093, 0.6589, 0.9639], ["O", 0.0277, 0.0292, 0.7641], ["O", 0.3021, 0.1444, 0.6362], ["O", 0.473, 0.4934, 0.6361], ["P", 0.0638, 0.5592, 0.7384], ["O", 0.1787, 0.3696, 0.8926], ["B", 0.1545, 0.0605, 0.849], ["O", 0.9972, 0.607, 0.7638], ["O", 0.2488, 0.097, 0.7417], ["P", 0.5542, 0.329, 0.7729], ["O", 0.4204, 0.7814, 0.8428], ["O", 0.0019, 0.7806, 0.6778], ["O", 0.8116, 0.1066, 0.9174], ["O", 0.5186, 0.1571, 0.9218], ["O", 0.787, 0.5375, 0.6844], ["O", 0.0314, 0.9094, 0.721], ["O", 0.0273, 0.0377, 0.964], ["O", 0.6161, 0.0546, 0.8856], ["B", 0.3323, 0.2027, 0.8095], ["O", 0.5325, 0.5359, 0.9649], ["B", 0.2697, 0.7309, 0.7013], ["O", 0.2021, 0.763, 0.8796], ["B", 0.4696, 0.3749, 0.8776], ["O", 0.2868, 0.4681, 0.8453], ["O", 0.962, 0.7745, 0.9185], ["O", 0.8409, 0.2401, 0.799], ["O", 0.3748, 0.5478, 0.7971], ["O", 0.0689, 0.4554, 0.8606], ["B", 0.7963, 0.4064, 0.9076], ["B", 0.649, 0.7676, 0.6629], ["B", 0.6643, 0.3218, 0.8575], ["O", 0.6281, 0.2949, 0.9649], ["O", 0.1315, 0.948, 0.8684], ["O", 0.1707, 0.0346, 0.6792], ["O", 0.2924, 0.3006, 0.8022], ["O", 0.1706, 0.6228, 0.921], ["O", 0.5308, 0.7233, 0.6787], ["O", 0.8392, 0.3385, 0.9273], ["B", 0.2553, 0.6909, 0.8978], ["O", 0.0381, 0.0084, 0.6363], ["O", 0.4337, 0.8946, 0.798], ["B", 0.503, 0.1607, 0.9537], ["O", 0.8362, 0.2046, 0.6369], ["B", 0.4007, 0.6134, 0.6875], ["O", 0.3675, 0.1625, 0.9638], ["B", 0.7172, 0.8433, 0.8287], ["B", 0.073, 0.9138, 0.6929], ["O", 0.666, 0.8087, 0.9659], ["O", 0.6971, 0.6897, 0.9225], ["O", 0.7817, 0.6805, 0.8779]]}, "definitions": "The barrier for holes is the channel's valence edge less the insulator's, and that for electrons is the insulator's conduction edge less the channel's. By our own rule, the glass's valence edge passes over one filled level for every 20 anions, which in oxides usually puts it 0.2 to 0.7 eV under the highest, and with nitrogen can put it further. Its conduction edge passes over up to as many empty levels that are spread over fewer than ten atoms.", "run_times": ["r²SCAN and HSE06 on the channel's crystal (8 atoms): 8 s on 16 vCPUs (Intel Xeon).", "melt, quench and vibrations of the glass with PET-MAD, 6 runs (130 atoms): 2,866 to 3,003 s each on 4 vCPUs (AMD EPYC).", "r²SCAN relaxation of the glass in the DFT code, with no result: 2,467 s on 16 vCPUs (Intel Xeon).", "r²SCAN relaxation of the glass in the DFT code, 5 runs (130 atoms): 525 to 730 s each on 16 vCPUs (AMD EPYC, Intel Xeon).", "levels of the glass in the DFT code, once with HSE06 and twice with dielectric-dependent PBE0, 5 runs (130 atoms): 299 to 601 s each on 16 vCPUs (AMD EPYC, Intel Xeon).", "melt and quench of the insulator on the channel with PET-MAD, 10 runs (300 atoms): 768 to 2,213 s each on 16 vCPUs (AMD EPYC, Intel Xeon).", "r²SCAN relaxation of the stack in the DFT code, 10 runs (396 atoms): 282 to 508 s each on 16 vCPUs (AMD EPYC, Intel Xeon)."]}